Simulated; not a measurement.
{"formula": "BaLa3Mn4O12", "space_group": "Pmm2", "property": "orbital make-up of the electronic states", "method": {"name": "r²SCAN+U (U = 1.7 eV on Mn), with Löwdin's projections of the states", "program": "our DFT code", "known_error": "In our tests on eleven compounds of Cr to Ni, VASP's U, which acts on other orbitals than our DFT code's, gave the d states 1 to 9 points more of the valence edge, in one made the lowest empty state another band's, and moved the d states' centre up by up to 0.4 eV and the anion's p down by up to 0.6 in the five where those were compared, while another choice of orbitals often changes a share by 10 to 60% of itself."}, "notes": ["Our DFT code projects the states on free atoms' orbitals, made orthogonal by Löwdin's method, and our own script averages over energy, so counts and shares are approximate.", "A shell's centre is the mean energy of the middle 80% of its filled states, over all its element's atoms, and its marks are the means around their 10% and 90% points. Its count includes its share of the bonds, so a formally empty shell has one too.", "What a shell has below the lowest energy that is counted, as in the 2s bands of N, O and F, is left out, so its count can be short.", "Energies are from the Fermi level, and states are counted down to −12 eV, or −17 for Ba 5p. A shell may have gaps between its marks, so its centre is a mean and needn't be a level. Weight in a distant band can pull a mark far out, and the centre too.", "The U lowers the filled states of the shell that it acts on and raises the empty ones, so these figures depend on its size.", "Densities of states are of both spins, and are converged to about 5%, except beside narrow peaks and in dips. Those at the Fermi level are averaged over about 0.1 eV, so beside a steep edge they take in its tail.", "The rest of the states lies in shells that aren't named, such as most elements' outer s, or in no orbital, as between the atoms. Most metals' empty p shells aren't projected on, so their neighbours' counts and shares take in part of that weight.", "The empty d shell of Ba is projected on for the shares, and not for the counts.", "The d shells of Ba and La are wide enough to take in part of the neighbours' states, so their weight in the filled states and at the Fermi level can be too high.", "The f shell of La is empty in the free atom, so its count is mixed in from other states, and its weight in the filled states and at the Fermi level depends much on the projection.", "These states are calculated without spin–orbit coupling, which would split Ba 5p.", "The remaining notes are on the crystal's structure and ground state.", "r²SCAN+U can choose the wrong magnetic order, or give one to a crystal that really has none."], "caution": "The crystal's structure or ground state is in some doubt; see the notes after the results.", "structure": {"cell": {"a": 5.531, "b": 7.793, "c": 5.571}, "sites": [["Ba", "1a", 0, 0, 0.0004], ["La", "1b", 0, 0.5, 0.0075], ["La", "1c", 0.5, 0, 0.5087], ["La", "1d", 0.5, 0.5, 0.5077], ["Mn", "2g", 0, 0.2513, 0.5033], ["Mn", "2h", 0.5, 0.2514, 0.0029], ["O", "1a", 0, 0, 0.4717], ["O", "1b", 0, 0.5, 0.5629], ["O", "1c", 0.5, 0, 0.0652], ["O", "1d", 0.5, 0.5, 0.9503], ["O", "4i", 0.2498, 0.2865, 0.2526], ["O", "4i", 0.2615, 0.2327, 0.7405]], "relaxed_in": "r²SCAN+U (U = 1.7 eV on Mn)", "starting_structure": "a calculated one from the Alexandria database"}, "values": {"filled_shells": {"Ba 5p": {"electrons_per_atom": 5.9, "centre_eV": -11.61, "lower_mark_eV": -11.8, "upper_mark_eV": -9.3}, "La 5d": {"electrons_per_atom": 1.1, "centre_eV": -4.17, "lower_mark_eV": -6.2, "upper_mark_eV": -2.3}, "La 4f": {"electrons_per_atom": 0.2, "centre_eV": -3.27, "lower_mark_eV": -5.6, "upper_mark_eV": -2.1}, "Mn 3d": {"electrons_per_atom": 4.9, "centre_eV": -4.47, "lower_mark_eV": -6.4, "upper_mark_eV": -1.6}, "O 2p": {"electrons_per_atom": 5.0, "centre_eV": -3.82, "lower_mark_eV": -6.2, "upper_mark_eV": -2.1}}, "states_at_the_fermi_level_per_eV_per_atom": 0.086, "mean_states_per_eV_per_atom_in_ranges_from_the_fermi_level": {"−1.5 to 0 eV": 0.099, "−0.3 to 0 eV": 0.089, "0 to 0.3 eV": 0.093, "0 to 1.5 eV": 0.097}, "shares_at_the_fermi_level_percent": {"Mn 3d": 51, "O 2p": 41, "La 5d": 1, "the rest": 7}, "states_at_the_fermi_level_per_eV_per_atom_of_its_element": {"Ba 5d": 0.002, "La 5d": 0.005, "La 4f": 0.002, "Mn 3d": 0.22, "O 2p": 0.058}}, "ground_state": {"method": "r²SCAN+U", "program": "our DFT code", "energy_above_hull_meV_per_atom": 0, "magnetic_order": "ferromagnetic", "kind_of_order_is_decided_in_this_method": false}, "notes_on_the_results": {"notes": ["Within 1.5 eV of the Fermi level the density of states, per eV and atom and averaged over about 0.1 eV, is highest (0.15) at −0.75 eV. Within 1.5 eV of the Fermi level it is lowest (0.029) at the lower end of that range.", "The remaining notes are on the crystal's structure and ground state.", "The electrons with a U may settle in several states, and this is the lowest that a search found in this cell.", "The crystal comes out as a metal with its U, which suits insulators: a U favours moments, and an order of charges or orbitals that would open a gap can be missed."]}, "run_times": {"this_property": ["Our DFT code, r²SCAN+U single point with density of states, 2 runs (20 atoms, 245 k-points, 1,296-point k-mesh for the density of states, spin-polarised): 3.8 to 3.9 min each on 16 vCPUs (AMD EPYC).", "Of these, the runs added for the analysis of the shells (methods run: r²SCAN+U) used 61 vCPU-minutes.", "Of these, the runs added for the analysis of the Fermi level (methods run: r²SCAN+U) used 62 vCPU-minutes.", "A calculation may also rest on runs that weren't added for it."]}}